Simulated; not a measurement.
{"material": "YGa on ZnSe(110)", "family": "metallic compounds on III–V and II–VI semiconductors", "design": {"semiconductor": "ZnSe", "face": "(110)", "contact": "YGa"}, "name": "YGa on ZnSe(110)", "semiconductor": "ZnSe", "semiconductor_face": "(110)", "contact": "YGa", "contact_structure": "relaxed from COD 2310244", "contact_space_group": "Cmcm", "spin": "none, so any magnetic order is left out", "terminating_element": null, "segregated_element": null, "method": "Periodic cells of alternating semiconductor and contact, each with two interfaces and its own orientation of the contact, which takes the strain. The learned potential PET-MAD chose each cell's endings and arrangement. Our DFT code then relaxed all but the semiconductor's middle in r²SCAN (PAW, 480 eV). A barrier joins r²SCAN's Fermi level to the bulk's HSE06 band edges through the electrostatic potential in that middle, with spin–orbit coupling in the valence edge. It and the interface energy are means of the cell's two interfaces. The interface energy is against the bulk semiconductor and the strained contact, whose strain energy is the learned potential's, at the chemical potentials given, which are in the middle of any range that is left free, and against the pure element for any added atoms. That with no reservoir has each cell at the potentials that favour it least, of those that the two crystals allow. A relaxation has settled once its forces are under 0.12 eV/Å and the next step promises under 0.03 eV, or once they are under 0.35 eV/Å and two steps have gained under 0.03 eV.", "check_against_measurements": {"summary": "This method failed its comparison with measurements on such contacts. Against 47 published barriers of cleanly laid contacts on III–V crystals, nearly all pure metals and two on an antimony-covered face, it was 0.30 eV off (root mean square), and 0.19 eV too low on average. The difference between two contacts on one crystal was 0.22 eV off, which is worse than the 0.17 eV of predicting none, though the difference between two semiconductors under one metal did beat that. These compounds, the ordered alloys and interface energies are unchecked. So these values are this method's, and aren't known to be a real contact's.", "properties": {}}, "notes": ["every interface is clean and at 0 K; the search lets the outer 3 to 4 Å of each crystal mix, which for a reactive metal can take up most or all of the contact, as that may be only 11 Å thick", "the search is short and can miss the lowest arrangement, and the barriers have no image lowering or band bending", "the k-mesh is shifted to leave out the zone's centre, so states at a band's very edge aren't sampled; a negative barrier means that the Fermi level lies in the band, and its size is rough", "VASP supplied the band edges' small steps from the k-mesh to the true extrema, and the spin–orbit shift", "the comparison with measurements above has no II–VI crystal; in a separate one, electron barriers on ZnS, ZnTe and CdTe were nearly 0.4 eV too low"], "caution": "Some of these results are doubtful; see the notes after them.", "electron_barrier_eV": 0.31, "hole_barrier_eV": 1.98, "hse06_band_gap_eV": 2.29, "interface_energy_J_per_m2": -1.57, "interface_energy_with_no_reservoir_J_per_m2": -0.15, "values_are": "means over the cells", "cells_without_a_result": 0, "barrier_standard_error_eV": 0.47, "barrier_standard_error_is": "from these cells' scatter", "chemical_potentials_against_the_elements_eV": {"Zn": -0.85, "Se": -0.85, "Y": -0.78, "Ga": -0.78}, "cells": [{"contact_face": "(110)", "contact_strains_percent": [-1.4, -2.9], "area_angstrom2": 45.4, "formula": "Ga12Se30Y16Zn25", "electron_barrier_eV": 0.77, "hole_barrier_eV": 1.52, "interface_energy_J_per_m2": -1.57, "rough_electron_barriers_at_the_semiconductors_upper_and_lower_faces_from_the_field_in_its_middle_eV": [1.47, 0.08], "k_mesh": [4, 4, 1], "largest_force_eV_per_angstrom": 0.046, "relaxation_settled": true, "thickest_mixed_layer_angstrom": 0.0, "contact_atoms": 28, "contact_atoms_over_3.6_angstrom_from_the_semiconductors": 20, "structure_from_the_learned_potential": {"lattice_angstrom": [[4.007, 5.667, 0.0], [-4.007, 5.667, 0.0], [-2.005, 1.976, 42.509]], "species": ["Ga", "Ga", "Ga", "Ga", "Y", "Y", "Y", "Y", "Se", "Se", "Se", "Se", "Zn", "Zn", "Zn", "Zn", "Se", "Se", "Se", "Se", "Zn", "Zn", "Se", "Se", "Zn", "Zn", "Se", "Se", "Zn", "Zn", "Se", "Se", "Zn", "Zn", "Se", "Se", "Zn", "Zn", "Se", "Se", "Zn", "Zn", "Se", "Se", "Zn", "Zn", "Se", "Se", "Zn", "Zn", "Zn", "Zn", "Se", "Se", "Se", "Zn", "Zn", "Se", "Zn", "Se", "Se", "Se", "Se", "Y", "Y", "Y", "Y", "Ga", "Ga", "Ga", "Ga", "Y", "Y", "Y", "Y", "Ga", "Ga", "Ga", "Ga", "Y", "Y", "Y", "Y"], "cartesian_positions_angstrom": [[-0.001, 8.607, -15.594], [-0.001, 2.94, -15.594], [2.003, 7.168, -14.824], [-2.004, 7.168, -14.824], [-2.006, 4.405, -13.972], [2.002, 4.405, -13.972], [-0.002, 7.311, -12.583], [-0.002, 1.644, -12.583], [-0.004, 4.453, -11.991], [-0.003, 10.12, -11.991], [2.005, 7.146, -10.17], [-2.002, 7.147, -10.17], [0.004, 11.33, -9.84], [0.004, 5.662, -9.84], [2.005, 8.454, -8.041], [-2.003, 8.454, -8.041], [0.001, 9.867, -7.972], [0.001, 4.2, -7.972], [-2.004, 7.084, -6.011], [2.004, 7.084, -6.011], [0.0, 0.0, -6.011], [0.0, 5.667, -6.011], [0.0, 9.918, -4.007], [0.0, 4.25, -4.007], [-2.004, 8.501, -4.007], [-2.004, 2.834, -4.007], [-2.004, 7.084, -2.004], [2.004, 7.084, -2.004], [0.0, 0.0, -2.004], [0.0, 5.667, -2.004], [0.0, 9.918, 0.0], [0.0, 4.25, 0.0], [-2.004, 8.501, 0.0], [-2.004, 2.834, 0.0], [-2.004, 7.084, 2.004], [2.004, 7.084, 2.004], [0.0, 0.0, 2.004], [0.0, 5.667, 2.004], [0.0, 9.918, 4.007], [0.0, 4.25, 4.007], [2.004, 2.834, 4.007], [-2.004, 2.834, 4.007], [-2.004, 7.084, 6.011], [2.004, 7.084, 6.011], [0.0, 0.0, 6.011], [0.0, 5.667, 6.011], [0.0, 9.894, 7.978], [0.0, 4.264, 8.02], [-2.02, 8.494, 8.031], [2.022, 8.494, 8.032], [0.002, 11.351, 9.937], [0.001, 5.612, 10.092], [-2.004, 7.08, 10.036], [2.004, 7.079, 10.036], [0.001, 9.812, 11.864], [1.848, 2.918, 11.986], [-1.847, 2.915, 11.987], [-0.001, 4.411, 12.172], [0.002, 11.375, 13.605], [-2.091, 7.193, 14.108], [2.089, 7.188, 14.106], [-0.003, 10.108, 15.816], [-0.005, 4.464, 15.823], [-0.001, 7.268, 16.016], [-0.002, 1.725, 16.216], [1.993, 4.604, 17.739], [-1.999, 4.605, 17.74], [-1.99, 7.48, 18.612], [1.983, 7.48, 18.612], [-0.005, 0.4, 19.408], [-0.005, 6.067, 19.435], [-0.002, 3.208, 20.564], [-0.002, 8.882, 20.568], [2.002, 6.177, 21.654], [-2.012, 6.177, 21.654], [2.002, 3.386, 22.839], [-2.006, 3.386, 22.839], [-0.002, 7.571, 23.467], [-0.003, 1.905, 23.467], [-0.002, 4.779, 24.656], [-0.002, 10.447, 24.658], [2.0, 7.747, 25.743], [-2.007, 7.747, 25.743]]}, "structure_relaxed_in_r2scan": {"lattice_angstrom": [[4.007, 5.667, 0.0], [-4.007, 5.667, 0.0], [-2.009, 1.962, 42.556]], "species": ["Ga", "Ga", "Ga", "Ga", "Y", "Y", "Y", "Y", "Se", "Se", "Se", "Se", "Zn", "Zn", "Zn", "Zn", "Se", "Se", "Se", "Se", "Zn", "Zn", "Se", "Se", "Zn", "Zn", "Se", "Se", "Zn", "Zn", "Se", "Se", "Zn", "Zn", "Se", "Se", "Zn", "Zn", "Se", "Se", "Zn", "Zn", "Se", "Se", "Zn", "Zn", "Se", "Se", "Zn", "Zn", "Zn", "Zn", "Se", "Se", "Se", "Zn", "Zn", "Se", "Zn", "Se", "Se", "Se", "Se", "Y", "Y", "Y", "Y", "Ga", "Ga", "Ga", "Ga", "Y", "Y", "Y", "Y", "Ga", "Ga", "Ga", "Ga", "Y", "Y", "Y", "Y"], "cartesian_positions_angstrom": [[0.0, 8.602, -15.633], [-0.001, 2.935, -15.633], [2.003, 7.197, -14.824], [-2.004, 7.196, -14.824], [-2.004, 4.417, -14.006], [2.003, 4.418, -14.01], [-0.0, 7.313, -12.604], [0.0, 1.646, -12.604], [0.001, 4.453, -11.977], [-0.001, 10.12, -11.978], [2.003, 7.135, -10.146], [-2.004, 7.135, -10.146], [0.0, 11.322, -9.838], [0.001, 5.654, -9.838], [2.004, 8.444, -8.06], [-2.003, 8.444, -8.06], [0.0, 9.864, -7.959], [0.0, 4.197, -7.959], [-2.004, 7.084, -6.011], [2.004, 7.084, -6.011], [0.0, 0.0, -6.011], [0.0, 5.667, -6.011], [0.0, 9.918, -4.007], [0.0, 4.25, -4.007], [-2.004, 8.501, -4.007], [-2.004, 2.834, -4.007], [-2.004, 7.084, -2.004], [2.004, 7.084, -2.004], [0.0, 0.0, -2.004], [0.0, 5.667, -2.004], [0.0, 9.918, 0.0], [0.0, 4.25, 0.0], [-2.004, 8.501, 0.0], [-2.004, 2.834, 0.0], [-2.004, 7.084, 2.004], [2.004, 7.084, 2.004], [0.0, 0.0, 2.004], [0.0, 5.667, 2.004], [0.0, 9.918, 4.007], [0.0, 4.25, 4.007], [2.004, 2.834, 4.007], [-2.004, 2.834, 4.007], [-2.004, 7.084, 6.011], [2.004, 7.084, 6.011], [0.0, 0.0, 6.011], [0.0, 5.667, 6.011], [-0.001, 9.896, 7.971], [-0.001, 4.265, 8.01], [-2.022, 8.496, 8.036], [2.021, 8.495, 8.036], [-0.001, 11.358, 9.927], [-0.002, 5.613, 10.086], [-2.005, 7.08, 10.026], [2.002, 7.08, 10.026], [-0.003, 9.81, 11.842], [1.843, 2.916, 11.981], [-1.848, 2.916, 11.981], [-0.003, 4.413, 12.152], [-0.004, 11.36, 13.591], [-2.097, 7.187, 14.088], [2.087, 7.186, 14.087], [-0.006, 10.116, 15.823], [-0.006, 4.48, 15.848], [-0.005, 7.272, 15.967], [-0.005, 1.73, 16.198], [1.994, 4.602, 17.758], [-2.005, 4.602, 17.759], [-1.993, 7.461, 18.594], [1.981, 7.461, 18.594], [-0.006, 0.414, 19.433], [-0.006, 6.089, 19.464], [-0.006, 3.193, 20.583], [-0.006, 8.876, 20.595], [1.999, 6.197, 21.645], [-2.011, 6.198, 21.645], [1.998, 3.396, 22.836], [-2.01, 3.396, 22.836], [-0.006, 7.584, 23.487], [-0.006, 1.919, 23.485], [-0.006, 4.789, 24.699], [-0.006, 10.457, 24.701], [1.999, 7.749, 25.758], [-2.01, 7.749, 25.758]]}}, {"contact_face": "(010)", "contact_strains_percent": [2.7, -6.0], "area_angstrom2": 68.1, "formula": "Ga16Se42Y24Zn34", "electron_barrier_eV": -0.16, "hole_barrier_eV": 2.45, "interface_energy_J_per_m2": -1.57, "rough_electron_barriers_at_the_semiconductors_upper_and_lower_faces_from_the_field_in_its_middle_eV": [-0.53, 0.2], "k_mesh": [6, 2, 1], "largest_force_eV_per_angstrom": 0.115, "relaxation_settled": true, "thickest_mixed_layer_angstrom": 0.3, "contact_atoms": 40, "contact_atoms_over_3.6_angstrom_from_the_semiconductors": 24, "structure_from_the_learned_potential": {"lattice_angstrom": [[0.0, 5.667, 0.0], [-12.022, 0.0, 0.0], [0.655, -3.426, 41.309]], "species": ["Ga", "Ga", "Ga", "Ga", "Y", "Y", "Y", "Y", "Y", "Y", "Se", "Y", "Se", "Se", "Se", "Y", "Zn", "Se", "Se", "Se", "Se", "Zn", "Zn", "Zn", "Zn", "Zn", "Zn", "Se", "Se", "Se", "Se", "Se", "Se", "Zn", "Zn", "Zn", "Se", "Se", "Se", "Zn", "Zn", "Zn", "Se", "Se", "Se", "Zn", "Zn", "Zn", "Se", "Se", "Se", "Zn", "Zn", "Zn", "Se", "Se", "Se", "Zn", "Zn", "Zn", "Se", "Se", "Se", "Zn", "Zn", "Zn", "Se", "Se", "Se", "Zn", "Zn", "Zn", "Se", "Se", "Se", "Zn", "Zn", "Zn", "Zn", "Zn", "Zn", "Se", "Se", "Se", "Se", "Se", "Se", "Se", "Y", "Y", "Y", "Y", "Y", "Y", "Y", "Y", "Ga", "Ga", "Ga", "Ga", "Ga", "Ga", "Ga", "Ga", "Y", "Y", "Y", "Y", "Y", "Y", "Y", "Y", "Ga", "Ga", "Ga", "Ga"], "cartesian_positions_angstrom": [[-5.73, 2.441, -17.446], [-2.714, 5.185, -17.338], [-8.726, 5.294, -17.323], [-11.728, 2.427, -17.306], [-2.741, 2.361, -16.767], [-8.691, 2.466, -16.696], [-11.744, 5.257, -16.688], [-5.705, 5.276, -16.663], [-8.838, 5.334, -14.316], [-11.581, 2.529, -14.143], [-3.062, 1.963, -14.072], [-2.476, 4.881, -13.997], [-6.062, 5.345, -13.852], [-11.631, 5.398, -13.803], [-8.674, 2.517, -13.765], [-5.714, 2.543, -13.086], [-1.439, 2.933, -11.86], [-3.794, 4.113, -11.664], [-10.028, 1.52, -10.224], [-6.039, 1.518, -10.234], [-1.971, 1.36, -9.963], [-4.067, 5.731, -9.924], [-8.053, 0.351, -9.616], [-11.92, 0.281, -9.535], [-9.994, 2.762, -8.066], [-5.978, 2.814, -8.049], [-2.05, 2.823, -7.998], [-8.004, 4.229, -8.045], [-4.027, 4.261, -7.988], [-12.005, 4.169, -7.988], [-2.004, 1.417, -6.011], [-10.018, 1.417, -6.011], [-6.011, 1.417, -6.011], [0.0, 0.0, -6.011], [-8.014, 0.0, -6.011], [-4.007, 0.0, -6.011], [0.0, 4.25, -4.007], [-8.014, 4.25, -4.007], [-4.007, 4.25, -4.007], [-10.018, 2.834, -4.007], [-6.011, 2.834, -4.007], [-2.004, 2.834, -4.007], [-10.018, 1.417, -2.004], [-6.011, 1.417, -2.004], [-2.004, 1.417, -2.004], [-8.014, 0.0, -2.004], [-4.007, 0.0, -2.004], [0.0, 0.0, -2.004], [-8.014, 4.25, 0.0], [-4.007, 4.25, 0.0], [0.0, 4.25, 0.0], [-6.011, 2.834, 0.0], [-2.004, 2.834, 0.0], [-10.018, 2.834, 0.0], [-6.011, 1.417, 2.004], [-2.004, 1.417, 2.004], [-10.018, 1.417, 2.004], [-4.007, 0.0, 2.004], [0.0, 0.0, 2.004], [-8.014, 0.0, 2.004], [-4.007, 4.25, 4.007], [0.0, 4.25, 4.007], [-8.014, 4.25, 4.007], [-2.004, 2.834, 4.007], [-10.018, 2.834, 4.007], [-6.011, 2.834, 4.007], [-2.004, 1.417, 6.011], [-10.018, 1.417, 6.011], [-6.011, 1.417, 6.011], [0.0, 0.0, 6.011], [-8.014, 0.0, 6.011], [-4.007, 0.0, 6.011], [0.005, 4.201, 7.994], [-4.017, 4.204, 7.996], [-8.016, 4.25, 8.065], [-6.019, 2.8, 8.053], [-10.013, 2.798, 8.051], [-2.006, 2.792, 8.004], [-12.029, 0.336, 9.518], [-4.001, 0.341, 9.52], [-8.018, 0.394, 9.638], [-2.003, 1.495, 10.059], [-10.068, 1.517, 10.208], [-5.967, 1.516, 10.216], [-11.098, 4.646, 13.204], [-5.051, 4.641, 13.205], [-8.073, 1.817, 13.294], [-2.069, 1.843, 13.372], [-5.107, 1.811, 13.63], [-11.049, 1.816, 13.643], [-2.065, 4.671, 13.773], [-8.081, 4.646, 13.787], [-11.078, 4.652, 16.12], [-5.07, 4.653, 16.119], [-8.076, 1.815, 16.152], [-2.062, 1.819, 16.192], [-5.073, 1.82, 16.732], [-11.073, 1.819, 16.735], [-2.06, 4.654, 16.764], [-8.073, 4.65, 16.764], [-0.543, 0.403, 18.414], [-9.583, 3.231, 18.411], [-6.565, 0.41, 18.406], [-3.58, 3.239, 18.413], [-0.552, 3.24, 19.171], [-9.579, 0.396, 19.168], [-6.574, 3.244, 19.166], [-3.574, 0.399, 19.167], [-0.549, 0.397, 21.554], [-9.572, 3.244, 21.574], [-6.588, 0.431, 21.564], [-3.562, 3.217, 21.569], [-0.538, 3.224, 22.329], [-9.576, 0.413, 22.343], [-6.578, 3.258, 22.303], [-3.562, 0.4, 22.283]]}, "structure_relaxed_in_r2scan": {"lattice_angstrom": [[0.0, 5.667, 0.0], [-12.022, 0.0, 0.0], [0.627, -3.485, 41.336]], "species": ["Ga", "Ga", "Ga", "Ga", "Y", "Y", "Y", "Y", "Y", "Y", "Se", "Y", "Se", "Se", "Se", "Y", "Zn", "Se", "Se", "Se", "Se", "Zn", "Zn", "Zn", "Zn", "Zn", "Zn", "Se", "Se", "Se", "Se", "Se", "Se", "Zn", "Zn", "Zn", "Se", "Se", "Se", "Zn", "Zn", "Zn", "Se", "Se", "Se", "Zn", "Zn", "Zn", "Se", "Se", "Se", "Zn", "Zn", "Zn", "Se", "Se", "Se", "Zn", "Zn", "Zn", "Se", "Se", "Se", "Zn", "Zn", "Zn", "Se", "Se", "Se", "Zn", "Zn", "Zn", "Se", "Se", "Se", "Zn", "Zn", "Zn", "Zn", "Zn", "Zn", "Se", "Se", "Se", "Se", "Se", "Se", "Se", "Y", "Y", "Y", "Y", "Y", "Y", "Y", "Y", "Ga", "Ga", "Ga", "Ga", "Ga", "Ga", "Ga", "Ga", "Y", "Y", "Y", "Y", "Y", "Y", "Y", "Y", "Ga", "Ga", "Ga", "Ga"], "cartesian_positions_angstrom": [[-5.699, 2.498, -17.323], [-2.686, 5.28, -17.338], [-8.692, 5.346, -17.301], [-11.7, 2.448, -17.295], [-2.704, 2.461, -16.732], [-8.703, 2.528, -16.69], [-11.715, 5.268, -16.71], [-5.652, 5.317, -16.642], [-8.798, 5.332, -14.319], [-11.646, 2.591, -14.086], [-2.733, 2.036, -14.031], [-2.483, 4.967, -13.982], [-6.036, 5.53, -13.857], [-11.617, 5.444, -13.835], [-8.682, 2.535, -13.764], [-5.582, 2.695, -13.712], [-1.478, 3.085, -11.75], [-3.905, 4.042, -11.719], [-10.035, 1.466, -10.19], [-6.064, 1.52, -10.2], [-2.018, 1.351, -9.99], [-4.152, 5.699, -10.01], [-8.02, 0.354, -9.554], [-11.971, 0.255, -9.571], [-10.012, 2.763, -8.102], [-5.964, 2.778, -8.106], [-2.077, 2.815, -8.043], [-8.013, 4.202, -7.998], [-4.033, 4.264, -7.985], [-12.023, 4.166, -7.965], [-2.004, 1.417, -6.011], [-10.018, 1.417, -6.011], [-6.011, 1.417, -6.011], [0.0, 0.0, -6.011], [-8.014, 0.0, -6.011], [-4.007, 0.0, -6.011], [0.0, 4.25, -4.007], [-8.014, 4.25, -4.007], [-4.007, 4.25, -4.007], [-10.018, 2.834, -4.007], [-6.011, 2.834, -4.007], [-2.004, 2.834, -4.007], [-10.018, 1.417, -2.004], [-6.011, 1.417, -2.004], [-2.004, 1.417, -2.004], [-8.014, 0.0, -2.004], [-4.007, 0.0, -2.004], [0.0, 0.0, -2.004], [-8.014, 4.25, 0.0], [-4.007, 4.25, 0.0], [0.0, 4.25, 0.0], [-6.011, 2.834, 0.0], [-2.004, 2.834, 0.0], [-10.018, 2.834, 0.0], [-6.011, 1.417, 2.004], [-2.004, 1.417, 2.004], [-10.018, 1.417, 2.004], [-4.007, 0.0, 2.004], [0.0, 0.0, 2.004], [-8.014, 0.0, 2.004], [-4.007, 4.25, 4.007], [0.0, 4.25, 4.007], [-8.014, 4.25, 4.007], [-2.004, 2.834, 4.007], [-10.018, 2.834, 4.007], [-6.011, 2.834, 4.007], [-2.004, 1.417, 6.011], [-10.018, 1.417, 6.011], [-6.011, 1.417, 6.011], [0.0, 0.0, 6.011], [-8.014, 0.0, 6.011], [-4.007, 0.0, 6.011], [0.006, 4.202, 7.975], [-4.014, 4.205, 7.979], [-8.014, 4.247, 8.039], [-6.015, 2.795, 8.078], [-10.014, 2.794, 8.076], [-2.004, 2.793, 8.023], [-12.016, 0.332, 9.529], [-4.014, 0.339, 9.531], [-8.014, 0.399, 9.619], [-2.002, 1.484, 10.045], [-10.057, 1.516, 10.174], [-5.975, 1.519, 10.182], [-11.098, 4.661, 13.208], [-5.044, 4.659, 13.222], [-8.065, 1.821, 13.292], [-2.061, 1.842, 13.393], [-5.109, 1.825, 13.747], [-11.031, 1.831, 13.747], [-2.064, 4.671, 13.81], [-8.071, 4.652, 13.827], [-11.07, 4.656, 16.16], [-5.075, 4.659, 16.17], [-8.067, 1.827, 16.182], [-2.063, 1.832, 16.226], [-5.067, 1.824, 16.785], [-11.072, 1.823, 16.775], [-2.062, 4.665, 16.806], [-8.072, 4.662, 16.81], [-0.551, 0.402, 18.465], [-9.57, 3.238, 18.463], [-6.57, 0.408, 18.479], [-3.572, 3.252, 18.473], [-0.541, 3.244, 19.245], [-9.583, 0.404, 19.228], [-6.572, 3.238, 19.249], [-3.565, 0.419, 19.238], [-0.562, 0.392, 21.57], [-9.553, 3.247, 21.581], [-6.579, 0.428, 21.594], [-3.572, 3.236, 21.596], [-0.542, 3.231, 22.37], [-9.583, 0.411, 22.363], [-6.566, 3.253, 22.398], [-3.573, 0.406, 22.362]]}}], "notes_on_the_results": {"notes": ["in cells 1 and 2 the two interfaces together are rich in the semiconductor's anions, as the search could choose among a face's endings and add atoms; a real contact with fewer to draw on could have another barrier", "at electron barriers under 0.22 eV the Fermi level is inside r²SCAN's own conduction band, whose electrons may hold the barrier up", "a negative interface energy may mean that the two crystals gain by reacting, or may come from where a free chemical potential was put in its range. The barrier is that of the arrangements found, and another search could give a different one", "the search could add or remove atoms at the chemical potentials given, as if from a reservoir, and the interface energy includes what that gained; had the two crystals been their only source, with pure elements left over, the same cells would give −0.15 J/m², or less if those elements reacted in turn", "the calculated gap is 0.2 to 0.4 eV narrower than the measured one"]}, "run_times": ["structure search with the learned potential PET-MAD, 7 runs (83 to 163 atoms): 265 to 513 s each on 16 vCPUs (AMD EPYC, Intel Xeon).", "r²SCAN relaxation in our DFT code, 2 runs (83 to 116 atoms): 52 to 337 s each on 16 vCPUs (AMD EPYC).", "r²SCAN single point in our DFT code (83 atoms): 340 s on 16 vCPUs (Intel Xeon).", "r²SCAN single point in our DFT code (116 atoms): 165 s on 16 vCPUs (AMD EPYC)."]}